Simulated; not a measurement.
{"property": "binding energies and charge levels of a defect pair", "host": "bixbyite Sc₂O₃", "formula": "Sc2O3", "space_group": "Ia-3", "defect": "Al on a site of Sc next to N on a site of O", "symbol": "Al_Sc–N_O", "method": "The defects' values and the gaps are calculated by DFT, and not measured. The main ones are the hybrid HSE06's, with PBE0's and r²SCAN's beside them where those were obtained. The program is the DFT code, a plane-wave PAW code, at 420 eV, with one mean-value k-point in each supercell. In every functional the cell is held at r²SCAN's lattice, and the host's sites and the distances between them are r²SCAN's. At each charge r²SCAN relaxed many starts in the small cell (sites, bonds made or broken, spins and random moves), and the best of those in the main cell. HSE06 then relaxed the best few at the charges that might be stable, with further starts where a carrier might settle on one atom. PBE0, whose gap is wider, relaxed HSE06's lowest states again. Charged cells have Kumagai and Oba's correction (Phys. Rev. B 89, 195205), by our own code, with the static permittivity. Band edges are the perfect crystal's in the same functional, a hybrid's from a coarse mesh plus r²SCAN's change to a fine one, and they aren't shifted to the measured gap. As a check of the size, r²SCAN's lowest structures were relaxed again in the large cell. There is no spin–orbit coupling, dispersion term or vibrational energy. Each run's spin is collinear and fixed. Open shells with no net spin were tried only on dangling bonds in a covalent crystal, or where some moments had turned over by themselves. Holes on separate anions were mostly tried only with parallel spins, so their net spin is undecided.", "known_error": "Against 60 measured levels of pairs, most of them in Si and none a deep one in an oxide, this method's HSE06 missed by 0.09 eV on average and by at most 0.42, so close levels or spins may be in the wrong order, and 14 of the 60 came out metastable or at or beyond a band's edge. Against 18 measured binding energies HSE06 missed by 0.21 eV on average and by at most 0.74, nearly always binding too strongly. Other functionals' values weren't checked against measurements. Levels in wide-gap oxides and nitrides are probably less sure, since they move with the share of exact exchange. The large cell moved about 95% of r²SCAN's levels and bindings by 0.09 eV or less, though it tends to move a layered host's further. Searching 61 defects again, with three times the random moves, found a lower state in HSE06 for 5 of them, by 0.2 to 0.5 eV, and at 7 of 183 stable charges.", "definitions": "The two parts are nearest neighbours of their kinds of site, and an interstitial lies beside its partner or on an atom beside it. A binding energy is the separate parts' energy less the pair's, so it's positive where they attract. At a fixed charge the parts share it in the cheapest way that their counted states allow, which may leave a hole (h⁺) or an electron (e⁻) to the crystal. At a given Fermi level each has its own stable charge, and electrons come and go at that level. A neutral defect is the lowest of its neutral state and its charged ones with their carriers given to the crystal, at the band's edge or self-trapped. Each charge has the lowest sites, shape and spin that were found for it, so a level may join states on unlike sites. Levels are thermodynamic. Stable charges, structures and unlabelled values are HSE06's. A level at or just beyond an edge is of a localised state, and may lie inside the real gap, above all where HSE06's is too narrow. Another functional's values are for the same charges, from its own valence band, and may lie outside its own gap. They're left out where no such state was obtained in it, or its lowest isn't counted. A state isn't counted if a carrier has over 30% of its weight spread on the far half of the atoms, so shallow, hydrogen-like levels are missing, and such a donor or acceptor shows as charged across the gap. Nor is one in which the host breaks down at an extreme charge, by joining its anions with more holes than the parts bring or by further atoms leaving their sites, though most that have a milder charge's shape do count, as do most pairs with v_O at +2. Such states weren't searched in full. A state's energy is its cell's less the perfect cell's, with its electrons exchanged at the valence band's top and no reservoir for its atoms. Its nearest atoms are in Å from its middle. An atom's moment is the spin in its share of the cell, which can be a neighbour's dangling bond's. A small v is a vacancy.", "notes_with_values_in_HSE06_unless_they_name_another_method": ["Some of these results are doubtful; see the notes after them."], "band_gap_eV": {"HSE06": 5.7, "PBE0": 6.45, "r2SCAN": 4.44}, "binding_energies": {"at_fixed_charge": [{"reaction": "Al_Sc(+1) + N_O(+4) → Al_Sc–N_O(+5)", "doubt": "Undecided, since in HSE06 it would move by +0.7 eV with the rearranged states that aren't counted.", "binding_eV": {"HSE06": 0.64, "PBE0": 0.63}}, {"reaction": "Al_Sc(0) + N_O(+4) → Al_Sc–N_O(+4)", "binding_eV": {"HSE06": 0.87, "PBE0": 0.87, "r2SCAN": 0.66, "r2SCAN_in_the_large_cell": 0.62}}, {"reaction": "Al_Sc(0) + N_O(+3) → Al_Sc–N_O(+3)", "binding_eV": {"HSE06": 0.96, "PBE0": 0.98, "r2SCAN": 0.84, "r2SCAN_in_the_large_cell": 0.77}}, {"reaction": "Al_Sc(0) + N_O(+2) → Al_Sc–N_O(+2)", "binding_eV": {"HSE06": 0.65, "PBE0": 0.65, "r2SCAN": 0.56, "r2SCAN_in_the_large_cell": 0.52}}, {"reaction": "Al_Sc(0) + N_O(0) → Al_Sc–N_O(0)", "binding_eV": {"HSE06": 0.14, "PBE0": 0.14, "r2SCAN": 0.13, "r2SCAN_in_the_large_cell": 0.12}}, {"reaction": "Al_Sc(0) + N_O(-1) → Al_Sc–N_O(-1)", "binding_eV": {"HSE06": -0.11, "PBE0": -0.11, "r2SCAN": -0.14, "r2SCAN_in_the_large_cell": -0.14}}], "by_fermi_level_in_HSE06": [{"fermi_level": "the host's own trapped hole's", "reaction": "Al_Sc(+1) + N_O(+4) → Al_Sc–N_O(+5)", "doubt": "Undecided, since in HSE06 it would move by +0.7 eV with the rearranged states that aren't counted.", "binding_eV": {"HSE06": 0.64}}, {"fermi_level": "mid-gap", "reaction": "Al_Sc(0) + N_O(-1) → Al_Sc–N_O(-1)", "binding_eV": {"HSE06": -0.11}}, {"fermi_level": "the conduction band's bottom", "reaction": "Al_Sc(-1) + N_O(-1) → Al_Sc–N_O(-1) + e⁻", "binding_eV": {"HSE06": -0.23}}], "between_neutral_defects_in_HSE06": {"binding_eV": {"HSE06": 0.14}, "with_their_carriers_in_the_crystal": []}, "further_apart_in_r2SCAN": {"charge": -1, "about": "Some pairings beyond nearest neighbours, on the nearest pair's kinds of site, each relaxed once at its spin, with no search. A negative energy means that it's bound more strongly.", "pairings": [{"sites_apart_Å": 3.87, "energy_above_the_nearest_pair_eV": {"r2SCAN": -0.12}}, {"sites_apart_Å": 4.0, "energy_above_the_nearest_pair_eV": {"r2SCAN": -0.17}}, {"sites_apart_Å": 4.41, "energy_above_the_nearest_pair_eV": {"r2SCAN": -0.16}}]}}, "stable_charges_in_HSE06": [5, 4, 3, 2, 0, -1], "charge_transition_levels": [{"transition": "(+5/+4)", "above_valence_band_eV": {"HSE06": 0.26, "PBE0": 0.63}, "below_conduction_band_in_HSE06_eV": 5.44}, {"transition": "(+4/+3)", "above_valence_band_eV": {"HSE06": 1.35, "PBE0": 1.71, "r2SCAN": 0.38, "r2SCAN_in_the_large_cell": 0.43}, "below_conduction_band_in_HSE06_eV": 4.34}, {"transition": "(+3/+2)", "above_valence_band_eV": {"HSE06": 1.47, "PBE0": 1.86, "r2SCAN": 0.72, "r2SCAN_in_the_large_cell": 0.73}, "below_conduction_band_in_HSE06_eV": 4.23}, {"transition": "(+2/0)", "above_valence_band_eV": {"HSE06": 2.12, "PBE0": 2.5, "r2SCAN": 1.24, "r2SCAN_in_the_large_cell": 1.25}, "below_conduction_band_in_HSE06_eV": 3.57}, {"transition": "(0/-1)", "above_valence_band_eV": {"HSE06": 2.45, "PBE0": 2.84, "r2SCAN": 1.72, "r2SCAN_in_the_large_cell": 1.71}, "below_conduction_band_in_HSE06_eV": 3.25}], "levels_of_metastable_charges_between": [{"transition": "(+2/+1)", "above_valence_band_eV": {"HSE06": 2.3, "r2SCAN": 1.46}, "below_conduction_band_in_HSE06_eV": 3.39}, {"transition": "(+1/0)", "above_valence_band_eV": {"HSE06": 1.94, "r2SCAN": 1.02}, "below_conduction_band_in_HSE06_eV": 3.75}], "parts_alone": {"Al_Sc": {"stable_charges_in_HSE06": [1, 0, -1], "charge_transition_levels": [{"transition": "(+1/0)", "above_valence_band_eV": {"HSE06": 0.49, "PBE0": 0.87, "r2SCAN": -0.14, "r2SCAN_in_the_large_cell": -0.15}, "below_conduction_band_in_HSE06_eV": 5.21}, {"transition": "(0/-1)", "above_valence_band_eV": {"HSE06": 5.58, "PBE0": 5.97, "r2SCAN": 4.69, "r2SCAN_in_the_large_cell": 4.69}, "below_conduction_band_in_HSE06_eV": 0.12}]}, "N_O": {"stable_charges_in_HSE06": [4, 2, 0, -1], "charge_transition_levels": [{"transition": "(+4/+2)", "above_valence_band_eV": {"HSE06": 1.3, "PBE0": 1.68, "r2SCAN": 0.5, "r2SCAN_in_the_large_cell": 0.53}, "below_conduction_band_in_HSE06_eV": 4.39}, {"transition": "(+2/0)", "above_valence_band_eV": {"HSE06": 1.87, "PBE0": 2.25, "r2SCAN": 1.02, "r2SCAN_in_the_large_cell": 1.05}, "below_conduction_band_in_HSE06_eV": 3.83}, {"transition": "(0/-1)", "above_valence_band_eV": {"HSE06": 2.19, "PBE0": 2.58, "r2SCAN": 1.45, "r2SCAN_in_the_large_cell": 1.45}, "below_conduction_band_in_HSE06_eV": 3.51}], "levels_of_metastable_charges_between": [{"transition": "(+4/+3)", "above_valence_band_eV": {"HSE06": 1.45, "PBE0": 1.83, "r2SCAN": 0.55, "r2SCAN_in_the_large_cell": 0.59}, "below_conduction_band_in_HSE06_eV": 4.25}, {"transition": "(+3/+2)", "above_valence_band_eV": {"HSE06": 1.15, "PBE0": 1.53, "r2SCAN": 0.44, "r2SCAN_in_the_large_cell": 0.48}, "below_conduction_band_in_HSE06_eV": 4.54}, {"transition": "(+2/+1)", "above_valence_band_eV": {"HSE06": 1.87, "PBE0": 2.25, "r2SCAN": 1.09, "r2SCAN_in_the_large_cell": 1.11}, "below_conduction_band_in_HSE06_eV": 3.83}, {"transition": "(+1/0)", "above_valence_band_eV": {"HSE06": 1.87, "PBE0": 2.24, "r2SCAN": 0.96, "r2SCAN_in_the_large_cell": 0.99}, "below_conduction_band_in_HSE06_eV": 3.83}]}}, "states": [{"method": "HSE06", "charge": 5, "stable_for_fermi_levels_eV": [0.0, 0.26], "net_spin_μB": 0, "structure": "One O lies between the sites, with 1 N at 1.23 Å, 4 O at 2.08 to 2.68 Å and 3 Sc at 2.23 to 2.62 Å. One N lies between the sites, with 2 O at 1.23 to 1.25 Å and 1 Sc at 2.41 Å. One Al lies 0.59 Å from a 6-fold site of Sc, with 5 O at 1.80 to 1.97 Å. A 4-fold site of O is empty, 1.04 Å from the O, 2.24 Å from the N and 4.72 Å from the Al. A 4-fold site of O is empty, 2.33 Å from the O, 1.25 Å from the N and 2.57 Å from the Al. The two empty sites are 3.23 Å apart. Of the host's other atoms, these have drawn apart: Sc–O from 2.16 to 3.01 Å, Sc–O from 2.12 to 2.83 Å and O–Sc from 2.12 to 2.80 Å.", "energy_eV": {"HSE06": 1779.365}, "of_which_Kumagai_Oba_correction_eV": 2.16, "nearest_atoms": ["O 0.94 0.65 0.17", "N 0.03 -0.14 -0.07", "Al -2.48 -0.32 -0.82", "O -0.57 0.07 -1.13", "O -2.89 -1.65 0.34", "O -2.98 1.02 -1.92", "O -2.61 -1.54 -2.22", "O -2.58 0.88 0.64", "Sc 1.08 -0.49 2.08", "Sc 1.00 2.43 -1.20", "Sc -1.64 -2.51 1.78", "Sc 3.10 -0.44 -0.84", "Sc 1.10 -3.01 -0.51", "Sc 3.61 1.91 1.88", "O 4.31 0.70 0.36", "O -0.41 -3.76 0.69", "O 2.19 0.98 -2.13", "O 2.20 -1.62 0.73", "O 0.08 3.18 0.40", "O 2.31 0.67 3.03", "O -0.08 -1.80 2.97", "O -0.40 0.88 2.63", "Sc -4.03 -0.34 -3.28", "Sc -4.00 -2.81 -1.15", "Sc -4.00 2.17 -0.39"], "next_state_found": {"method": "HSE06", "higher_by_eV": {"HSE06": 0.49}, "net_spin_μB": 0, "structure": "One O lies between the sites, with 1 N at 1.25 Å, 1 Al at 1.98 Å, 1 O at 2.06 Å and 1 Sc at 2.31 Å. One Al lies 0.75 Å from a 6-fold site of Sc, with 5 O at 1.72 to 2.15 Å. One N lies between the sites, with 2 O at 1.23 to 1.25 Å and 1 Sc at 2.21 Å. A 4-fold site of O is empty, 1.28 Å from the O, 2.75 Å from the Al and 1.34 Å from the N. A 4-fold site of O is empty, 1.57 Å from the O, 2.61 Å from the Al and 2.59 Å from the N. The two empty sites are 2.73 Å apart. Of the host's other atoms, these have drawn apart: Sc–O from 2.12 to 2.79 Å."}}, {"method": "HSE06", "charge": 4, "stable_for_fermi_levels_eV": [0.26, 1.35], "net_spin_μB": 1, "structure": "One N lies between the sites, with 2 O at 1.31 Å and 1 Al at 1.85 Å. One Al lies 0.84 Å from a 6-fold site of Sc, with 3 O at 1.73 to 1.74 Å, 1 N at 1.85 Å and 2 Sc at 2.77 to 2.78 Å. A 4-fold site of O is empty, 2.49 Å from the N and 2.34 Å from the Al. Those two atoms are 1.85 Å apart. Its largest moments, in μB, are 0.58 on N, 0.17 on O and 0.17 on O.", "energy_eV": {"HSE06": 1779.625}, "of_which_Kumagai_Oba_correction_eV": 1.298, "nearest_atoms": ["N 1.16 -0.26 -0.33", "Al -0.61 -0.62 -0.73", "O 1.82 -1.13 0.41", "O 1.84 0.36 -1.27", "O -0.67 -1.74 -2.05", "O -1.02 -1.58 0.65", "O -1.02 0.89 -1.49", "Sc 0.64 2.54 2.10", "Sc -2.11 2.16 -0.20", "Sc -2.15 -0.52 2.13", "O -0.64 3.31 0.61", "O -3.10 0.54 0.62", "O 1.49 0.88 2.83", "Sc -2.07 -0.45 -3.08", "Sc -2.05 -2.99 -0.88", "O -3.23 -1.34 -1.54"], "next_state_found": {"method": "HSE06", "higher_by_eV": {"HSE06": 0.32}, "net_spin_μB": 1, "structure": "One N lies between the sites, with 2 O at 1.31 to 1.35 Å, 1 Al at 1.89 Å and 2 Sc at 2.69 Å. One Al lies 0.80 Å from a 6-fold site of Sc, with 3 O at 1.70 to 1.75 Å and 1 N at 1.89 Å. A 4-fold site of O is empty, 1.88 Å from the N and 2.59 Å from the Al. Those two atoms are 1.89 Å apart. Its largest moments, in μB, are 0.50 on N, 0.26 on O and 0.15 on O."}}, {"method": "HSE06", "charge": 3, "stable_for_fermi_levels_eV": [1.35, 1.47], "net_spin_μB": 2, "structure": "One Al lies 0.58 Å from a 6-fold site of Sc, with 5 O at 1.80 to 1.96 Å. One O lies between the sites, with 1 N at 1.25 Å, 1 Al at 1.96 Å, 7 O at 2.80 to 3.19 Å and 3 Sc at 2.80 to 3.18 Å. One N lies 0.64 Å from a 4-fold site of O, with 1 O at 1.25 Å and 3 Sc at 2.41 to 2.88 Å. A 4-fold site of O is empty, 2.51 Å from the Al, 1.05 Å from the O and 2.24 Å from the N. Its largest moments, in μB, are 1.31 on N and 0.51 on O.", "energy_eV": {"HSE06": 1780.978}, "of_which_Kumagai_Oba_correction_eV": 0.699, "nearest_atoms": ["Al -1.58 0.14 -0.16", "O 0.35 -0.09 0.09", "N 0.71 0.71 -0.80", "O -2.10 -1.18 0.96", "O -2.06 1.48 -1.30", "O -1.73 1.38 1.25", "O -1.72 -1.06 -1.60", "Sc 1.92 0.26 2.38", "Sc -0.75 -2.01 2.36", "Sc 1.95 -2.44 0.06", "Sc 1.95 0.12 -2.79", "Sc 1.96 2.78 -0.47", "O 0.45 -3.27 1.25", "O 3.05 -1.12 1.28", "O 0.83 -1.20 3.43", "O 3.15 1.48 -1.70", "Sc -0.72 2.32 -2.71", "O 2.78 1.58 1.00", "O 2.78 -1.23 -1.41", "Sc -3.15 0.19 2.33", "Sc -3.13 -2.33 -0.57"], "next_state_found": {"method": "HSE06", "higher_by_eV": {"HSE06": 0.02}, "net_spin_μB": 2, "structure": "One Al lies 0.60 Å from a 6-fold site of Sc, with 4 O at 1.80 to 1.88 Å and 1 N at 2.06 Å. One N lies between the sites, with 1 O at 1.24 Å, 1 Al at 2.06 Å and 2 Sc at 2.78 to 2.82 Å. A 4-fold site of O is empty, 2.53 Å from the Al and 1.11 Å from the N. Those two atoms are 2.06 Å apart. Of the host's other atoms, these have drawn apart: O–Sc from 2.16 to 2.82 Å. Its largest moments, in μB, are 1.20 on N and 0.59 on O."}}, {"method": "HSE06", "charge": 2, "stable_for_fermi_levels_eV": [1.47, 2.12], "net_spin_μB": 1, "structure": "One Al lies 0.46 Å from a 6-fold site of Sc, with 4 O at 1.83 to 1.95 Å and 1 N at 1.90 Å. One N lies between the sites, with 1 O at 1.37 Å, 1 Al at 1.90 Å and 2 Sc at 2.65 to 2.82 Å. A 4-fold site of O is empty, 2.41 Å from the Al and 1.13 Å from the N. Those two atoms are 1.90 Å apart. Its largest moments, in μB, are 0.73 on N and 0.19 on O.", "energy_eV": {"HSE06": 1782.447}, "of_which_Kumagai_Oba_correction_eV": 0.252, "nearest_atoms": ["Al -1.29 0.34 -0.42", "N 0.59 0.23 -0.19", "O 0.90 1.08 -1.22", "O -1.94 -0.97 0.69", "O -1.92 1.66 -1.54", "O -1.56 -0.88 -1.89", "O -1.59 1.61 1.03", "Sc 2.04 0.47 2.01", "Sc 2.09 -2.16 -0.19", "Sc -0.58 -1.80 2.09", "O 0.61 -3.08 1.00", "O 1.00 -1.00 3.15", "O 3.28 -0.91 1.03"], "next_state_found": {"method": "HSE06", "higher_by_eV": {"HSE06": 0.05}, "net_spin_μB": 1, "structure": "One N lies between the sites, with 1 O at 1.38 Å, 1 Al at 1.88 Å and 1 Sc at 2.15 Å. One Al lies 0.48 Å from a 6-fold site of Sc, with 4 O at 1.77 to 2.09 Å and 1 N at 1.88 Å. A 4-fold site of O is empty, 1.23 Å from the N and 2.54 Å from the Al. Those two atoms are 1.88 Å apart. Its largest moments, in μB, are 0.74 on N and 0.17 on O."}}, {"method": "HSE06", "charge": 1, "stable_for_fermi_levels_eV": null, "net_spin_μB": 0, "structure": "One Al lies on a 6-fold site of Sc, with 1 N at 1.91 Å and 5 O at 1.91 to 2.05 Å. One N lies 0.68 Å from a 4-fold site of O, with 1 O at 1.58 Å, 1 Al at 1.91 Å and 3 Sc at 2.30 to 2.84 Å. Those two atoms are 1.91 Å apart.", "energy_eV": {"HSE06": 1784.748}, "of_which_Kumagai_Oba_correction_eV": 0.018}, {"method": "HSE06", "charge": 0, "stable_for_fermi_levels_eV": [2.12, 2.45], "net_spin_μB": 1, "structure": "One Al lies on a 6-fold site of Sc, with 5 O at 1.94 to 2.04 Å and 1 N at 1.97 Å. One N lies on a 4-fold site of O, with 1 Al at 1.97 Å, 3 Sc at 2.14 to 2.31 Å and 3 O at 2.63 to 2.74 Å. Those two atoms are 1.97 Å apart. Its largest moments, in μB, are 0.82 on N.", "energy_eV": {"HSE06": 1786.69}, "of_which_Kumagai_Oba_correction_eV": 0, "nearest_atoms": ["Al 0.68 0.61 -0.39", "N -0.68 -0.61 0.39", "O 1.96 1.82 -1.19", "O -0.57 1.44 -1.67", "O 1.88 -0.27 0.94", "O 1.53 -0.72 -1.63", "O -0.18 1.95 0.89", "Sc -1.78 -2.28 -0.38", "Sc -1.40 0.60 2.09", "Sc 0.69 -1.89 1.74", "O -2.85 -0.73 -1.28", "O -0.61 -3.37 1.04", "O -0.26 -0.81 3.23"], "next_state_found": {"method": "HSE06", "higher_by_eV": {"HSE06": 0.06}, "net_spin_μB": 1, "structure": "One N lies 0.32 Å from a 4-fold site of O, with 1 Al at 1.94 Å, 3 Sc at 2.17 to 2.35 Å and 3 O at 2.58 to 2.77 Å. One Al lies on a 6-fold site of Sc, with 4 O at 1.86 to 2.14 Å and 1 N at 1.94 Å. Those two atoms are 1.94 Å apart. Its largest moments, in μB, are 0.82 on N."}}, {"method": "HSE06", "charge": -1, "stable_for_fermi_levels_eV": [2.45, 5.7], "net_spin_μB": 0, "structure": "One Al lies on a 6-fold site of Sc, with 1 N at 1.95 Å and 5 O at 2.00 to 2.03 Å. One N lies on a 4-fold site of O, with 1 Al at 1.95 Å and 3 Sc at 2.04 to 2.09 Å. Those two atoms are 1.95 Å apart.", "energy_eV": {"HSE06": 1789.138}, "of_which_Kumagai_Oba_correction_eV": 0.179, "nearest_atoms": ["Al 0.64 0.61 -0.42", "N -0.64 -0.61 0.42", "O 1.97 -0.18 0.86", "O -0.57 1.50 -1.75", "O 1.54 -0.67 -1.70", "O -0.16 2.01 0.81", "O 1.97 1.88 -1.27", "Sc -1.73 -2.11 -0.41", "Sc -1.38 0.59 1.94", "Sc 0.66 -1.74 1.60", "O -0.61 -3.36 0.95", "O -0.24 -0.75 3.21", "O -2.89 -0.66 -1.41"], "next_state_found": {"method": "HSE06", "higher_by_eV": {"HSE06": 0.12}, "net_spin_μB": 0, "structure": "One Al lies on a 6-fold site of Sc, with 5 O at 1.89 to 2.38 Å and 1 N at 1.92 Å. One N lies on a 4-fold site of O, with 1 Al at 1.92 Å and 3 Sc at 2.07 to 2.13 Å. Those two atoms are 1.92 Å apart."}}, {"method": "HSE06", "charge": -2, "stable_for_fermi_levels_eV": null, "net_spin_μB": 1, "structure": "One Al lies on a 6-fold site of Sc, with 5 O at 1.92 to 2.08 Å and 1 N at 1.96 Å. One N lies on a 4-fold site of O, with 1 Al at 1.96 Å and 3 Sc at 2.02 to 2.08 Å. Those two atoms are 1.96 Å apart. No atom near it has a moment of 0.1 μB.", "energy_eV": {"HSE06": 1794.906}, "of_which_Kumagai_Oba_correction_eV": 0.493}, {"method": "HSE06", "charge": -3, "stable_for_fermi_levels_eV": null, "net_spin_μB": 0, "structure": "One Al lies on a 6-fold site of Sc, with 4 O at 1.90 to 2.03 Å and 1 N at 1.91 Å. One N lies on a 4-fold site of O, with 1 Al at 1.91 Å and 3 Sc at 2.09 to 2.12 Å. Those two atoms are 1.91 Å apart.", "energy_eV": {"HSE06": 1800.907}, "of_which_Kumagai_Oba_correction_eV": 1.027}, {"method": "HSE06", "charge": -5, "stable_for_fermi_levels_eV": null, "net_spin_μB": 0, "structure": "One Al lies on a 6-fold site of Sc, with 5 O at 1.90 to 2.10 Å and 1 N at 1.97 Å. One N lies on a 4-fold site of O, with 1 Al at 1.97 Å and 3 Sc at 2.04 to 2.08 Å. Those two atoms are 1.97 Å apart.", "energy_eV": {"HSE06": 1812.979}, "of_which_Kumagai_Oba_correction_eV": 2.579}], "search": {"charges_tried": [-5, -4, -3, -2, -1, 0, 1, 2, 3, 4, 5, 6, 7, 8], "r2SCAN_relaxations_in_the_small_cell": 893, "r2SCAN_relaxations_in_the_main_cell": 98, "HSE06_relaxations": 55}, "host_crystal": {"lattice": "relaxed in r²SCAN", "primitive_cell_Å": ["4.9176 4.9176 4.9176", "4.9176 -4.9176 -4.9176", "-4.9176 4.9176 -4.9176"], "atoms_Å": ["Sc 0.0000 0.0000 0.0000", "Sc 0.0000 4.9176 0.0000", "Sc 0.0000 0.0000 -4.9176", "Sc 4.9176 0.0000 0.0000", "Sc -2.1054 4.9176 -2.4588", "Sc 7.0231 0.0000 -2.4588", "Sc 2.1054 0.0000 -2.4588", "Sc 2.8122 4.9176 -2.4588", "Sc 2.4588 2.8122 0.0000", "Sc 2.4588 2.1054 -4.9176", "Sc 7.3764 2.1054 0.0000", "Sc -2.4588 2.8122 -4.9176", "Sc 0.0000 2.4588 -7.0231", "Sc 4.9176 2.4588 2.1054", "Sc 4.9176 2.4588 -2.8122", "Sc 0.0000 2.4588 -2.1054", "O 0.9392 1.3915 -3.6275", "O 3.9784 3.5261 -1.2901", "O -0.9392 3.5261 -3.6275", "O 5.8568 1.3915 -1.2901", "O 0.9392 8.4438 -1.2901", "O 3.9784 -3.5261 -3.6275", "O -0.9392 6.3091 -1.2901", "O 5.8568 -1.3915 -3.6275", "O 1.2901 5.8568 -3.5261", "O 3.6275 -0.9392 -1.3915", "O 1.2901 3.9784 -1.3915", "O 3.6275 0.9392 -3.5261", "O 3.6275 5.8568 3.5261", "O 1.2901 -0.9392 -8.4438", "O 3.6275 3.9784 1.3915", "O 1.2901 0.9392 -6.3091", "O 1.3915 6.2077 0.9392", "O 3.5261 -1.2901 -5.8568", "O 3.5261 6.2077 -0.9392", "O 1.3915 -1.2901 -3.9784", "O 3.5261 3.6275 -3.9784", "O 1.3915 1.2901 -0.9392", "O 1.3915 3.6275 -5.8568", "O 3.5261 1.2901 0.9392"], "static_permittivity_in_r2SCAN_xx_yy_zz": [15.6, 15.6, 15.6], "supercells": {"small": {"atoms": 80, "nearest_image_Å": 9.8}, "main": {"atoms": 160, "nearest_image_Å": 13.9, "matrix": [[1, 2, 1], [-2, -1, -1], [-1, 0, 1]], "k_point": [-0.02, -0.23, 0.5]}, "large": {"atoms": 320, "nearest_image_Å": 17}}}, "notes_on_the_results": {"notes_with_values_in_HSE06_unless_they_name_another_method": ["Al_Sc–N_O(+5) is metastable: in r²SCAN the same atoms are 0.54 eV lower as another defect, which isn't counted and wasn't itself searched. There: One N lies 0.77 Å from a 6-fold site of Sc, with 2 O at 1.26 Å. One Al lies between the sites, with 5 O at 1.81 to 1.97 Å, 1 N at 2.31 Å and 2 Sc at 2.63 to 2.64 Å. A 4-fold site of O is empty, 2.39 Å from the N and 2.32 Å from the Al. Those two atoms are 2.31 Å apart.", "Al_Sc–N_O(+5) is metastable: in HSE06 the same atoms are 0.60 eV lower as another defect, which isn't counted and wasn't itself searched. There: One N lies 0.79 Å from a 6-fold site of Sc, with 2 O at 1.24 Å. One Al lies between the sites, with 5 O at 1.82 to 1.97 Å, 1 N at 2.31 Å and 2 Sc at 2.63 Å. A 4-fold site of O is empty, 2.40 Å from the N and 2.31 Å from the Al. Those two atoms are 2.31 Å apart. Of the host's other atoms, these have drawn apart: Sc–O from 2.16 to 2.83 Å.", "Al_Sc–N_O(+5) has more of the host's atoms off their sites than at -1, so its further carriers may be held by the rearranged host as much as by the defect.", "Al_Sc–N_O(+3) has more of the host's atoms off their sites than at -1, so its further carriers may be held by the rearranged host as much as by the defect.", "As the cell gives it, Al_Sc would also take the charge -2 within 0.3 eV of the conduction band. That isn't counted, as those electrons may be the host's own, and so may those of any level as near to that band.", "In HSE06 the host traps a hole by itself, 0.19 eV from the band's edge, so a further one that a defect holds no more than 0.05 eV deeper isn't counted."]}, "run_times": ["search of many r²SCAN relaxations, four at a time, in the small cell, 16 runs (80 atoms): 927 to 2,924 s each on 16 vCPUs (AMD EPYC).", "r²SCAN relaxation, in the main cell, 102 runs: 52 to 610 s each on 8 vCPUs (AMD EPYC, Intel Xeon).", "HSE06 band edges, in the primitive cell (40 atoms): 11 s on 32 vCPUs (AMD EPYC).", "r²SCAN band edges, in the primitive cell, 2 runs (40 atoms): 11 to 17 s each on 32 vCPUs (AMD EPYC).", "HSE06 relaxation, in the main cell, 56 runs: 6 to 35 s each on one H100.", "r²SCAN relaxation, in the large cell, 9 runs: 5 to 16 s each on one H100.", "PBE0 relaxation, in the main cell, 9 runs: 6 to 11 s each on one H100.", "PBE0 band edges, in the primitive cell (40 atoms): 13 s on 32 vCPUs (AMD EPYC)."]}